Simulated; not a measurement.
{"formula": "Y6GaSe2S3", "space_group": "C2/m", "property": "plasma frequency and Fermi velocity", "method": {"name": "r²SCAN", "program": "The DFT code and BoltzTraP2 26.3.1", "known_error": "In our tests on 28 metals, its plasma frequencies missed the measured ones by 13% in the median and were mostly too high, most of all in the magnets Fe and FeSn, at 1.7 and 2.6 times the measured."}, "notes": ["BoltzTraP2 interpolated the bands from 595 irreducible k-points. The sums over the Fermi surface are at 300 K, without spin–orbit coupling. The plasma frequency is Drude's, unscreened. All electrons are taken to have one mean free path λ, which isn't calculated. Correlations that make electrons heavier are left out."], "values": {"plasma_frequency_eV": 4.0, "rms_fermi_velocity_1e5_m_per_s": 6.5, "resistivity_times_mean_free_path_1e-16_ohm_m2": 20.5, "lowest_plasma_frequency_eV": 3.85, "highest_plasma_frequency_eV": 4.25, "resistivity_times_mean_free_path_along_best_axis_1e-16_ohm_m2": 18.8, "resistivity_times_mean_free_path_along_worst_axis_1e-16_ohm_m2": 22.3}, "structure": {"cell": {"a": 6.991, "b": 12.072, "c": 6.927, "beta": 109.63}, "sites": [["Y", "4i", 0.236, 0, 0.7424], ["Y", "8j", 0.247, 0.1613, 0.2571], ["Ga", "2a", 0, 0, 0], ["Se", "4g", 0, 0.3339, 0], ["S", "2d", 0, 0.5, 0.5], ["S", "4h", 0, 0.1703, 0.5]], "relaxed_in": "r²SCAN", "starting_structure": "a calculated one from the Alexandria database"}, "ground_state": {"method": "r²SCAN", "program": "dft", "energy_above_hull_meV_per_atom": 10, "magnetic_order": "none"}, "notes_on_the_results": {"notes": ["The plasma frequency is 4.25 eV at 2° from the normal to the ab plane, 3.87 along b and 3.85 at 2° from a, with a root mean square of 4.00. On their own k-mesh, these sums have 0.33 states per eV and atom at the Fermi level.", "The resistivity times λ is 18.8 × 10⁻¹⁶ Ω m² normal to the ab plane, 20.8 along b and 22.3 along a, with a harmonic mean of 20.5."]}, "run_times": {"this_property": ["r²SCAN single point with band energies, 5 runs (12 atoms, 192 k-points): from 15 s (bands at 88 k-points) to 30 s (bands at 320 k-points) on 16 vCPUs (AMD EPYC), summing to 1.9 min.", "BoltzTraP2, band interpolation and Boltzmann transport, 3 runs (12 atoms, 5 bands): from 5 s (88 irreducible k-points) to 8 s (595 irreducible k-points) on 4 vCPUs (AMD EPYC), summing to 19 s.", "Together these used 32 vCPU-minutes."]}}